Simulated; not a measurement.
{"guest": "W", "face": "Rh(111)", "about": "W in place of Rh, from the face inwards. That bears on whether it gathers at the face of a growing film of Rh, or is buried in it. The face was cut from the crystal with a = 3.81 Å. In r²SCAN+rVV10 a thinner clean slab has a lower magnetic state, which isn't used.", "method": "Plane-wave PAW DFT in VASP 6.6.1, with its usual datasets at 450 eV. rev-vdW-DF2 made the structures, from the proposals of the learned potential PET-MAD. RPBE, BEEF-vdW and r²SCAN+rVV10 are single points on those, with all lengths scaled to each one's own lattice. The face is an ideal one, in a small cell with no other defect, and energies are electronic unless they say otherwise. The slab is Rh54, 10.9 Å thick with its lowest 18 atoms held, in a cell of 0.56 nm² by 24.5 Å. Its k-mesh is 3×3 for structures and 4×4 shifted for energies, which are extrapolated from a Gaussian smearing of 0.2 eV, and have a dipole correction. The slab's runs have no spin, and each state was tested for a magnet from one start in rev-vdW-DF2. Against rev-vdW-DF2's, lengths are +1.2% in RPBE, +1.2% in BEEF-vdW, -0.3% in r²SCAN+rVV10. The guest is counted from solid W, and the atom that it replaces from solid Rh.", "search": "One Rh atom was replaced in each of 3 of its planes. At each site, PET-MAD relaxed 32 starts up to 1.5 Å off the site, and DFT the lowest one or two that stayed within 2.4 Å of it and left the other atoms on theirs. Any structure in which whole planes of the film had slid was set aside, even if lower, since these values are for the unfaulted film. The guest may be lower between the atoms, on top of the face, or where a neighbour has filled the site, none of which is sought here, and nor is any barrier.", "known_errors": ["Our check against measurements, mostly quoted ones, had only lone atoms in pure metals, with no halogen and only two on a lattice site. It added the interstitials' zero-point energies. For the deepest H's energy against the enthalpy of solution in the bulk, in 14 cases (H), rev-vdW-DF2 was off by a mean 0.11 eV (24% of their mean size), and by 21% in the changes between them, which met our mark. The first figure is 42% in RPBE, 52% in BEEF-vdW and 23% in r²SCAN+rVV10. For the face's state against the deepest, beside the enthalpy of segregation, in 15 cases (C, S, Si and H), rev-vdW-DF2 was off by a mean 0.29 eV (23% of their mean size), and by 56% in the changes between them, which missed our mark. The first figure is 25% in RPBE, 25% in BEEF-vdW and 30% in r²SCAN+rVV10. Those on a lattice site were off by 0.70 eV (50%) and 0.75 eV (79%), against measurements that we had marked beforehand as weak.", "In random samples, the differences between a case's states and tops moved by a mean 0.01 eV (1% of their mean size) and at most 0.10 eV, in 174 cases, with two more k-points each way in rev-vdW-DF2. Lone atoms' formation energies then moved by a mean 0.01 eV (1% of their mean size) and at most 0.14 eV, in 171 cases. The Bader charges' grid wasn't tested.", "Our DFT code, a second code with its own datasets, differed on the energies between states and tops by a mean 0.02 eV (1% of their mean size) and at most 0.14 eV, in 122 cases, and in r²SCAN+rVV10 by a mean 0.02 eV (1% of their mean size) and at most 0.15 eV, in 122 cases. It didn't repeat the formation energies.", "On lattice sites, a larger slab moved those differences in rev-vdW-DF2 by a mean 0.11 eV (13% of their mean size) and at most 0.53 eV, in 18 cases, and the formation energies by a mean 0.09 eV (5% of their mean size) and at most 0.59 eV, in 20 cases.", "Between the atoms, a larger slab moved those differences in rev-vdW-DF2 by a mean 0.08 eV (4% of their mean size) and at most 0.37 eV, in 9 cases, and the formation energies by a mean 0.05 eV (4% of their mean size) and at most 0.20 eV, in 9 cases.", "With three times the starts, on the same potential, 1 of 119 states and 1 of 15 tops were new or over 0.05 eV lower."], "sites": [{"site_under_the_outermost_atoms_Å": 0.0, "the_guest_lies": "in the site", "formation_energy_eV": {"rev-vdW-DF2": -0.63, "RPBE": -0.54, "BEEF-vdW": -0.47, "r²SCAN+rVV10": -0.6, "range": "0.16 eV, 29% of their mean size", "signs": "agree"}, "energy_over_that_at_4.3_Å_eV": {"rev-vdW-DF2": 0.48, "RPBE": 0.53, "BEEF-vdW": 0.57, "r²SCAN+rVV10": 0.48, "range": "0.09 eV, 17% of their mean size", "signs": "agree"}, "in_rev-vdW-DF2": {"move_off_the_site_Å": 0.07, "height_over_the_clean_face's_outermost_atoms_Å": -0.07, "nearest_neighbours_Å": {"Rh": [2.57, 2.57, 2.57, 2.66, 2.66, 2.66, 2.66, 2.66, 2.66]}, "bader_charge_e": 0.97, "largest_move_of_a_film_atom_Å": 0.05, "it_and_its_neighbours_Å": "W 0.00 0.00 -0.07; Rh 0.00 -1.55 -2.13; Rh -1.34 0.77 -2.13; Rh 1.34 0.77 -2.13; Rh 2.66 -0.01 0.03; Rh 1.32 2.30 0.03; Rh 1.33 -2.30 0.03; Rh -1.32 2.30 0.03; Rh -1.34 -2.30 0.03; Rh -2.66 -0.01 0.03"}}, {"site_under_the_outermost_atoms_Å": 2.2, "the_guest_lies": "in the site", "formation_energy_eV": {"rev-vdW-DF2": -1.59, "RPBE": -1.56, "BEEF-vdW": -1.51, "r²SCAN+rVV10": -1.61, "range": "0.10 eV, 6% of their mean size", "signs": "agree"}, "energy_over_that_at_4.3_Å_eV": {"rev-vdW-DF2": -0.48, "RPBE": -0.49, "BEEF-vdW": -0.47, "r²SCAN+rVV10": -0.53, "range": "0.06 eV, 12% of their mean size", "signs": "agree"}, "in_rev-vdW-DF2": {"move_off_the_site_Å": 0.07, "height_over_the_clean_face's_outermost_atoms_Å": -2.09, "nearest_neighbours_Å": {"Rh": [2.61, 2.61, 2.61, 2.66, 2.66, 2.66, 2.66, 2.66, 2.66, 2.73, 2.73, 2.73]}, "bader_charge_e": 1.15, "largest_move_of_a_film_atom_Å": 0.04, "it_and_its_neighbours_Å": "W 0.00 0.00 -2.09; Rh 1.33 -0.77 0.03; Rh -1.33 -0.77 0.02; Rh 0.00 1.54 0.02; Rh 1.33 -2.30 -2.15; Rh -1.33 -2.30 -2.15; Rh 2.66 0.00 -2.15; Rh -2.66 0.00 -2.15; Rh -1.33 2.30 -2.15; Rh 1.33 2.30 -2.15; Rh 0.00 -1.54 -4.33; Rh 1.34 0.77 -4.33; Rh -1.34 0.77 -4.33"}}, {"site_under_the_outermost_atoms_Å": 4.3, "the_guest_lies": "in the site", "formation_energy_eV": {"rev-vdW-DF2": -1.11, "RPBE": -1.07, "BEEF-vdW": -1.04, "r²SCAN+rVV10": -1.08, "range": "0.07 eV, 7% of their mean size", "signs": "agree"}, "in_rev-vdW-DF2": {"move_off_the_site_Å": 0.01, "height_over_the_clean_face's_outermost_atoms_Å": -4.33, "nearest_neighbours_Å": {"Rh": [2.66, 2.66, 2.66, 2.66, 2.66, 2.66, 2.67, 2.67, 2.67, 2.69, 2.69, 2.69]}, "bader_charge_e": 1.08, "largest_move_of_a_film_atom_Å": 0.05, "it_and_its_neighbours_Å": "W 0.00 0.00 -4.33; Rh -1.33 -2.31 -4.33; Rh -2.66 0.00 -4.33; Rh 1.33 -2.31 -4.33; Rh 2.66 0.00 -4.33; Rh -1.33 2.31 -4.33; Rh 1.33 2.31 -4.33; Rh -1.34 -0.77 -2.14; Rh 1.34 -0.77 -2.14; Rh 0.00 1.54 -2.14; Rh 0.00 -1.54 -6.53; Rh -1.34 0.77 -6.53; Rh 1.34 0.77 -6.53"}}], "run_times": ["rev-vdW-DF2 single points on a crystal at several volumes in VASP, 2 runs (1 atoms): 361 to 403 s each on 16 vCPUs (AMD EPYC).", "RPBE single points on a crystal at several volumes in VASP, 2 runs (1 atoms): 21 to 28 s each on 16 vCPUs (AMD EPYC, Intel Xeon).", "BEEF-vdW single points on a crystal at several volumes in VASP, 2 runs (1 atoms): 228 to 242 s each on 16 vCPUs (Intel Xeon).", "r²SCAN+rVV10 single points on a crystal at several volumes in VASP, 2 runs (1 atoms): 82 to 94 s each on 16 vCPUs (AMD EPYC).", "a search with the learned potential PET-MAD, 4 runs (54 atoms): 38 to 56 s each on 16 vCPUs (AMD EPYC, Intel Xeon).", "rev-vdW-DF2 relaxation of a slab in VASP, with the learned potential PET-MAD choosing the steps, 5 runs (54 atoms): 790 to 1,322 s each on 16 vCPUs (AMD EPYC, Intel Xeon).", "rev-vdW-DF2 single point on a slab in VASP, with Bader's charges by critic2, 4 runs (54 atoms): 647 to 1,159 s each on 16 vCPUs (AMD EPYC, Intel Xeon).", "RPBE, BEEF-vdW and r²SCAN+rVV10 single points on a slab in VASP, 4 runs (54 atoms): 2,144 to 6,461 s each on 16 vCPUs (AMD EPYC, Intel Xeon).", "rev-vdW-DF2 test for spin in VASP, 4 runs (54 atoms): 1,778 to 7,492 s each on 16 vCPUs (AMD EPYC, Intel Xeon)."]}